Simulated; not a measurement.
{"formula": "ScGa", "space_group": "I4_1/amd", "property": "relaxed structure and formation energy", "method": {"name": "r²SCAN", "program": "dft", "known_error": "On alloys and other crystals with few anions or none in our tests, it missed measured formation enthalpies by 0.05 eV per atom and volumes by 1.5% on average. Its competing phases and elements may have used any of our builds. Put on one zero, their energies agreed within 0.13 meV per atom in nine of ten, but about one magnetic run in fifty ended in another state."}, "notes": ["A learned potential took the relaxation's first steps, and DFT finished it. No distortion of lower symmetry was looked for, except any that an order of spins or orbitals brings, so the crystal may be unstable against one.", "The hull is built from a list of measured and predicted phases of these elements, in the same method. Most of those were relaxed by a learned potential and then loosely by DFT, which in a few left the potential's cell as it was.", "In our tests the cohesive energies of 22 transition metals missed by 0.4 eV per atom on average, and a compound carries its elements' errors in proportion.", "The states at the Fermi level are averaged over about 0.1 eV.", "The formation energy is relative to hcp Sc (ferromagnetic in r²SCAN, unlike the real metal; the moments lower that metal by about 40 meV per Sc atom) and α-Ga."], "values": {"formation_energy_eV_per_atom": -0.683, "energy_above_hull_meV_per_atom": 0, "cohesive_energy_eV_per_atom": 4.12, "band_gap_eV": 0.0, "states_at_fermi_level_per_eV_per_atom": 0.72, "unenhanced_sommerfeld_coefficient_mJ_per_K2_per_mol_of_atoms": 1.7, "density_g_per_cm3": 4.79, "volume_Å3_per_atom": 19.89, "magnetic_order": "none", "dimensions_of_bonding": 3, "is_polar": false, "nearest_neighbours_Å": {"Ga–Ga": 2.56, "Sc–Ga": 2.86}, "neighbours": {"Sc": "7 Ga (5 at 2.86 and 2 at 2.97 Å) and 6 Sc (2 at 3.43 and 4 at 3.60 Å)", "Ga": "2 Ga at 2.56 Å (102° apart) and 7 Sc (5 at 2.86 and 2 at 2.97 Å)"}, "lowest_mixture_of_other_formulas": [{"formula": "Sc11Ga10", "space_group": "I4/mmm", "share_of_atoms": 0.84, "formation_energy_eV_per_atom": -0.647, "structure_is_from": "the Materials Project"}, {"formula": "Sc3Ga5", "space_group": "Pnma", "share_of_atoms": 0.16, "formation_energy_eV_per_atom": -0.655, "structure_is_from": "the Materials Project"}], "energy_above_that_mixture_meV_per_atom": -34}, "measured": ["Measured on ScGa (Cmcm): volume 19.98 Å³/atom (diffraction)."], "structure": {"origin_choice": 2, "cell": {"a": 3.963, "c": 20.268}, "sites": [["Sc", "8e", 0, 0.25, 0.0691], ["Ga", "8e", 0, 0.25, 0.2101]], "relaxed_in": "r²SCAN", "before_relaxation": {"source": "a calculated one from the Alexandria database", "space_group": "I4_1/amd", "origin_choice": 2, "cell": {"a": 3.973, "c": 20.406}, "sites": [["Sc", "8e", 0, 0.25, 0.0698], ["Ga", "8e", 0, 0.25, 0.2098]]}}, "notes_on_the_results": {"notes": ["Another structure of this formula, a measured one (COD 2310243) in space group Cmcm, is level with the crystal, and has nearly the same volume.", "No lower state came from starting with parallel or opposed spins."]}, "run_times": {"relaxation_and_ground_state": ["The learned potential PET-MAD, first guess at the structure, which DFT may not use (8 atoms): 10 s on 4 vCPUs (AMD EPYC).", "r²SCAN single point, 10 runs (8 atoms): from 3 s (243 k-points, light settings) to 36 s (243 k-points, spin-polarised, light settings) on 4 vCPUs, summing to 2.8 min.", "r²SCAN single point, 2 runs (16 atoms, 100 k-points, spin-polarised, light settings): 7 to 15 s each on 16 vCPUs.", "r²SCAN relaxation (8 atoms, 256 k-points, 5 steps): 20 s on 4 vCPUs (Intel Xeon).", "r²SCAN single point with band energies (8 atoms, 288 k-points, bands at 157 k-points): 5 s on 16 vCPUs (AMD EPYC).", "Together these used 20 vCPU-minutes."]}}